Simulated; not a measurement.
{"formula": "Ca2Mg3Au9", "space_group": "C222", "property": "plasma frequency and Fermi velocity", "method": {"name": "r²SCAN", "program": "The DFT code and BoltzTraP2 26.3.1", "known_error": "In our tests on 28 metals, its plasma frequencies missed the measured ones by 13% in the median and were mostly too high, most of all in the magnets Fe and FeSn, at 1.7 and 2.6 times the measured."}, "notes": ["BoltzTraP2 interpolated the bands from 2349 irreducible k-points. The sums over the Fermi surface are at 300 K, without spin–orbit coupling. The plasma frequency is Drude's, unscreened. All electrons are taken to have one mean free path λ, which isn't calculated. Correlations that make electrons heavier are left out."], "structure": {"cell": {"a": 5.486, "b": 9.955, "c": 9.975}, "sites": [["Ca", "4k", 0.25, 0.25, 0.746], ["Mg", "2a", 0, 0, 0], ["Mg", "2b", 0, 0.5, 0], ["Mg", "2c", 0.5, 0, 0.5], ["Au", "2d", 0, 0, 0.5], ["Au", "4k", 0.25, 0.25, 0.0457], ["Au", "4k", 0.25, 0.25, 0.4455], ["Au", "8l", 0.2484, 0.45, 0.2444]], "relaxed_in": "r²SCAN", "starting_structure": "a calculated one, made by putting other elements into a structure from the Materials Project or the Crystallography Open Database and relaxing it with the learned potential PET-OMat"}, "values": {"plasma_frequency_eV": 4.94, "rms_fermi_velocity_1e5_m_per_s": 8.93, "resistivity_times_mean_free_path_1e-16_ohm_m2": 18.9, "lowest_plasma_frequency_eV": 4.68, "highest_plasma_frequency_eV": 5.17, "resistivity_times_mean_free_path_along_best_axis_1e-16_ohm_m2": 17.2, "resistivity_times_mean_free_path_along_worst_axis_1e-16_ohm_m2": 21.4}, "ground_state": {"method": "r²SCAN", "program": "dft", "energy_above_hull_meV_per_atom": 0, "magnetic_order": "none"}, "notes_on_the_results": {"notes": ["The plasma frequency is 5.17 eV along a, 4.95 along b and 4.68 along c, with a root mean square of 4.94. On their own k-mesh, these sums have 0.23 states per eV and atom at the Fermi level.", "The resistivity times λ is 17.2 × 10⁻¹⁶ Ω m² along a, 18.4 along b and 21.4 along c, with a harmonic mean of 18.9."]}, "run_times": {"this_property": ["r²SCAN single point with band energies, 13 runs (14 atoms, 180 k-points): from 18 s (bands at 65 k-points) to 99 s (bands at 587 k-points) on 16 vCPUs (AMD EPYC), summing to 14 min.", "BoltzTraP2, band interpolation and Boltzmann transport, 5 runs (14 atoms, 6 bands): from 6 s (65 irreducible k-points) to 39 s (2,349 irreducible k-points) on 4 vCPUs (AMD EPYC), summing to 70 s.", "Together these used 3.9 vCPU-hours."]}}